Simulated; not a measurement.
{"formula": "La4SiO8", "space_group": "Pnma", "property": "point defect", "of": {"defect": "interstitial Si"}, "method": {"name": "HSE06 supercell at one k-point, with the atoms held where r²SCAN left them after a search in PBEsol, and corrected for its size", "program": "VASP 6.6.1, with our DFT code for the band gap and the permittivities, and pydefect 0.10.1 for the correction"}, "notes": ["Charges from +4 to 0 were calculated, in a supercell of 104 atoms whose images lie 9.6 Å apart. There, at one mean-value k-point, away from Γ, VASP relaxed 19 defect structures with PBEsol, and then, with r²SCAN, the best at each charge that the defect held. A relaxation stops, often at its first step in the second functional, once it is predicted to gain under 4 meV more in the first or 8 meV in the second, and that gain is counted. One that runs out of steps may have up to 50 meV left. The size correction (after Kumagai and Oba) uses a static permittivity of 15.2 to 19.7 by axis.", "Only its likeliest places were calculated, so a lower one may have been missed. Only the nearest neighbours are listed, so longer bonds may be left out.", "The remaining notes are on the crystal's structure and ground state.", "The gap in r²SCAN is typically 20 to 30% too narrow, by our tests."], "caution": "Some of these results are doubtful; see the notes after them.", "structure": {"cell": {"a": 18.127, "b": 7.642, "c": 5.795}, "sites": [["La", "4c", 0.0095, 0.25, 0.0124], ["La", "4c", 0.2185, 0.25, 0.0275], ["La", "8d", 0.1053, 0.0085, 0.514], ["Si", "4c", 0.3082, 0.25, 0.4927], ["O", "4c", 0.1166, 0.25, 0.2592], ["O", "4c", 0.1246, 0.25, 0.7688], ["O", "4c", 0.3386, 0.25, 0.7605], ["O", "4c", 0.3764, 0.25, 0.3014], ["O", "8d", 0.0043, 0.5148, 0.26], ["O", "8d", 0.2409, 0.5747, 0.9328]], "relaxed_in": "r²SCAN", "starting_structure": "a guess, made by putting other elements into another crystal's structure, and relaxing or resizing it with learned potentials"}, "values": {"host_band_gap_eV": 5.7, "stable_charges": [4, 2, 0], "further_charges_may_be_stable": true, "transition_levels": [{"charges": "+4/+2", "above_valence_band_eV": 3.26, "below_conduction_band_eV": 2.44}, {"charges": "+2/0", "above_valence_band_eV": 4.02, "below_conduction_band_eV": 1.68}]}, "ground_state": {"method": "r²SCAN", "program": "our DFT code", "energy_above_hull_meV_per_atom": 0, "magnetic_order": "none"}, "notes_on_the_results": {"notes": ["VASP then ran HSE06 on five of the defect's structures and on the perfect cell, with the atoms held. Those are the states that were stable in r²SCAN or might become so, and the hybrid hasn't tested any other charge. The valence-band top is the perfect cell's highest level, moved by r²SCAN's step from its k-point to the true top, and the gap of 5.7 eV is HSE06's by our DFT code.", "As the Fermi level rises through the gap, the defect's charge goes from +4 to +2, then 0. (+4/+2) lies 3.26 eV above the valence-band top and 2.44 eV below the conduction-band bottom. It takes more than one electron at once (negative U), and there the charge +3 lies 0.57 eV higher. (+2/0) lies 4.02 eV above the valence-band top and 1.68 eV below the conduction-band bottom. It takes more than one electron at once, but there the charge +1 lies 0.06 eV higher, so near that a negative U isn't shown. No negative state was found to be stable in the gap.", "Counting from the valence-band top, the study from r²SCAN's energies, in the same gap, has (+4/+2) at 3.18 eV; (+2/+1) at 3.89 eV; (+1/0) at 3.90 eV.", "At a charge of +2, it has 3 O at 1.67 to 1.76 Å, and one La atom has moved 1.0 Å away from it. At a charge of 0, it has 2 O at 1.73 Å, and one La atom has moved 0.7 Å away from it. At a charge of +4, it has 4 O at 1.62 to 1.66 Å, and one O atom has moved 1.6 Å towards it.", "Much of the conduction-band bottom lies on La, whose 4f levels r²SCAN misplaces, so the defect's levels are less sure than usual. No run was made at a negative charge, since the search stops where PBEsol shows no level of the defect's own for more electrons, so such a state isn't ruled out.", "HSE06 often makes so wide a gap too narrow, by a few tenths of an eV or, in the widest, by over 2 eV, so levels may lie further from one edge or both than is given, and one just inside the true gap may be missed."], "on_the_method": {"known_error": "This sort of defect wasn't checked systematically, but donors' levels deeper than 0.1 eV were 0.3 eV from measured ones on average, and anion vacancies' 0.5 eV."}}, "run_times": {"this_property": ["Our DFT code, r²SCAN single point (52 atoms, 12 k-points): 14 s on 4 vCPUs (AMD EPYC).", "Our DFT code, HSE06 single point with band energies (52 atoms, 8 k-points, bands at 2 k-points): 5.4 min on 32 vCPUs (AMD EPYC).", "Our DFT code, r²SCAN single point with band energies (52 atoms, 30 k-points, bands at 4 k-points): 11 s on 16 vCPUs (AMD EPYC).", "Our DFT code, r²SCAN DFPT Γ-point phonons, permittivity and Born charges with their ground state (52 atoms, 12 k-points, further k-points of its own for the field's response): 3.9 min on 16 vCPUs (Intel Xeon).", "pydefect, finite-size charge corrections, 22 runs: 2 to 16 s each on 4 vCPUs, summing to 68 s.", "Its runs, timed or not, include those on the perfect crystal, and the semilocal search for the defect's structures."]}}